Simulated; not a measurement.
{"formula": "In2Te3", "space_group": "P2_1/c", "property": "relaxed structure and formation energy", "method": {"name": "r²SCAN+rVV10", "program": "dft", "known_error": "On layered crystals in our tests, it missed measured formation enthalpies by 0.08 eV per atom and volumes by 1.9% on average. Its competing phases and elements may have used any of our builds. Put on one zero, their energies agreed within 0.13 meV per atom in nine of ten, but about one magnetic run in fifty ended in another state."}, "notes": ["A learned potential took the relaxation's first steps, and DFT finished it. No distortion of lower symmetry was looked for, except any that an order of spins or orbitals brings, so the crystal may be unstable against one.", "The values with spin–orbit coupling rest on a further run, with no atom moved. All the others leave it out.", "The hull is built from a list of measured and predicted phases of these elements, in the same method. Most of those were relaxed by a learned potential and then loosely by DFT, which in a few left the potential's cell as it was.", "A label such as In1 counts that element's sites, in the structure's order.", "The formation energy is relative to fcc In and trigonal Te.", "Without spin–orbit coupling, a narrow gap in r²SCAN+rVV10 of a compound of Sb, Te, Hg or Tl can be too wide as well as too narrow.", "With spin–orbit coupling a gap in r²SCAN+rVV10 is usually too narrow, so it needn't be nearer the real one than the gap without."], "caution": "Some of these results are doubtful; see the notes after them.", "structure": {"cell": {"a": 7.915, "b": 13.075, "c": 7.617, "beta": 111.96}, "sites": [["In", "4e", 0.3362, 0.6689, 0.5955], ["In", "4e", 0.3405, 0.5113, 0.1205], ["Te", "4e", 0.1431, 0.6735, 0.1952], ["Te", "4e", 0.2659, 0.0235, 0.2298], ["Te", "4e", 0.2907, 0.1692, 0.7847]], "relaxed_in": "r²SCAN+rVV10", "before_relaxation": {"source": "a guess, made by putting other elements into another crystal's structure, and relaxing or resizing it with learned potentials", "space_group": "P2_1/c", "cell": {"a": 7.563, "b": 13.575, "c": 15.345, "beta": 90.12}, "sites": [["In", "4e", 0.0689, 0.0691, 0.3272], ["In", "4e", 0.087, 0.7493, 0.3151], ["In", "4e", 0.4207, 0.0944, 0.6883], ["In", "4e", 0.4264, 0.0883, 0.1673], ["Te", "4e", 0.0592, 0.0634, 0.137], ["Te", "4e", 0.0932, 0.0971, 0.5955], ["Te", "4e", 0.0962, 0.7456, 0.1353], ["Te", "4e", 0.408, 0.0892, 0.8683], ["Te", "4e", 0.4108, 0.7447, 0.9097], ["Te", "4e", 0.4357, 0.0925, 0.3576]]}}, "values": {"formation_energy_eV_per_atom": -0.396, "energy_above_hull_meV_per_atom": 24, "cohesive_energy_eV_per_atom": 2.96, "band_gap_eV": 1.12, "gap_is_direct": false, "least_direct_gap_eV": 1.14, "density_g_per_cm3": 5.56, "volume_Å3_per_atom": 36.55, "magnetic_order": "none", "formation_energy_with_spin_orbit_eV_per_atom": -0.392, "band_gap_with_spin_orbit_eV": 1.0, "least_direct_gap_with_spin_orbit_eV": 1.01, "dimensions_of_bonding": 2, "is_polar": false, "nearest_neighbours_Å": {"In–Te": 2.75}, "neighbours": {"In1": "4 Te (1 at 2.75, 1 at 2.83 and 2 at 2.85 Å) [InTe₄ tetrahedron, angles 98 to 122°]", "In2": "4 Te at 2.77 to 2.89 Å [InTe₄ tetrahedron, angles 101 to 118°]", "Te1": "3 In (1 at 2.81, 1 at 2.83 and 1 at 2.85 Å)", "Te2": "3 In (2 at 2.85 and 1 at 2.89 Å)", "Te3": "2 In at 2.75 and 2.77 Å (80° apart)"}, "shortest_distances_of_other_pairs_Å": {"In–In": 3.55}, "lowest_mixture_of_other_formulas": [{"formula": "In7Te10", "space_group": "R32", "share_of_atoms": 0.907, "formation_energy_eV_per_atom": -0.424, "structure_is_from": "the Materials Project"}, {"formula": "In2Te5", "space_group": "I4/m", "share_of_atoms": 0.093, "formation_energy_eV_per_atom": -0.309, "structure_is_by_analogy": true}], "energy_above_that_mixture_meV_per_atom": 17}, "measured": ["Measured on In2Te3 (high-temperature, sphalerite, F-43m): band gap 1.04 eV (298 K).", "Measured on In2Te3 (α, F-43m): band gap 1.2 eV (0 K).", "Measured on In2Te3 (sphalerite, F-43m): band gap 1.04 eV.", "Measured on In2Te3 (F-43m): cohesive energy 2.72 eV per atom (heats of formation).", "Measured on In2Te3 (cubic, F-43m): density 5.75 g/cm³ (298 K).", "Measured on In2Te3 (fcc, F-43m): density 5.78 g/cm³.", "Measured on In2Te3 (F-43m): density 5.8 g/cm³.", "Measured on In2Te3 (F-43m): formation enthalpy -47.4 kcal/mol, or -0.411 eV/atom (298 K, combustion calorimetry).", "Measured on In2Te3 (F-43m): formation enthalpy -45.8 kcal/mol (298 K).", "Measured on In2Te3 (F-43m): formation enthalpy -47.4 kcal/mol (298 K, combustion calorimetry).", "Measured on In2Te3 (F-43m): smallest direct gap 1.14 eV (298 K).", "Measured on In2Te3 (F-43m): volume 35.18 Å³/atom (diffraction)."], "notes_on_the_results": {"notes": ["The crystal's relaxation moved far from the starting structure.", "The crystal's relaxation began in space group P2_1/c with 40 atoms in the primitive cell, and ended within 0.03 Å of a smaller cell in that group.", "Through its 4 Te, In1 shares an edge with 1 In, and corners with 5 In (In–Te–In 95 to 104°). Through its 4 Te, In2 shares edges with 2 In, and corners with 3 In (In–Te–In 95 to 104°).", "The strongest bonds, judged by their lengths, form layers, and the shortest contact between those is Te–Te at 3.97 Å.", "The crystal lies 24 meV per atom above another structure of this formula, one from our own calculations in space group Cc. That structure has a formation energy of −0.420 eV per atom and 36.0 Å³ per atom, and is listed with 10 atoms in its primitive cell. On its own mesh of k-points, that structure's gap is 1.0 eV in r²SCAN+rVV10 (a full calculation, which looks between those k-points, may find it up to 1 eV narrower, or closed).", "No moments survive from a start with parallel spins.", "The band gap is indirect, from Γ to the zone-boundary point k = (0.5, 0.5, −0.5). The least direct gap lies at Γ. Here k is in the reciprocal axes of the conventional cell.", "Its band edges weren't searched for again with spin–orbit coupling, so its gap with that may be too wide."]}, "run_times": {"relaxation_and_ground_state": ["The learned potential PET-MAD, first guess at the structure, which DFT may not use (40 atoms): 14 s on 4 vCPUs (Intel Xeon).", "r²SCAN+rVV10 single point, 2 runs (spin-polarised): 11 s (20 atoms, 20 k-points) and 66 s (40 atoms, 12 k-points) on 16 vCPUs.", "r²SCAN+rVV10 single point (20 atoms, 12 k-points): 16 s on 4 vCPUs (Intel Xeon).", "r²SCAN+rVV10 relaxation, 5 runs: from 18 s (20 atoms, 20 k-points, 6 steps) to 2.0 min (40 atoms, 12 k-points, 12 steps) on 16 vCPUs (Intel Xeon), summing to 4.2 min.", "r²SCAN+rVV10 single point with band energies, 2 runs (20 atoms, 20 k-points): 9 s (bands at 10 k-points) and 19 s (bands at 68 k-points) on 16 vCPUs.", "r²SCAN+rVV10+SOC single point with band energies (20 atoms, 12 k-points, bands at 10 k-points): 30 s on 16 vCPUs (Intel Xeon).", "Together these used 1.7 vCPU-hours."]}}